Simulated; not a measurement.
{"formula": "Ba2Nb2O7", "space_group": "Cmc2_1", "property": "point defect", "of": {"defect": "F on O's site", "site": ["O", "4a", 0, 0.2968, 0.2116]}, "method": {"name": "HSE06 supercell at one k-point, with the atoms held where r²SCAN left them after a search in PBEsol, and corrected for its size", "program": "VASP 6.6.1, with our DFT code for the band gap and the permittivities, and pydefect 0.10.1 for the correction"}, "notes": ["Only the nearest neighbours are listed, so longer bonds may be left out.", "In such a compound of Nb, HSE06's gap may be too wide as well as too narrow, and the levels' depths err with it.", "The remaining notes are on the crystal's structure and ground state.", "In a wide-gap oxide of Ti, V, Nb, Ta, Mo or W, the gap in r²SCAN is typically 0 to 15% below the measured edge of absorption, by our tests."], "caution": "Some of these results are doubtful; see the notes after them.", "structure": {"cell": {"a": 4.018, "b": 27.277, "c": 6.019}, "sites": [["Ba", "4a", 0, 0.0514, 0], ["Ba", "4a", 0, 0.2008, 0.4276], ["Nb", "4a", 0, 0.3364, 0.451], ["Nb", "4a", 0, 0.4389, 0.9934], ["O", "4a", 0, 0.0531, 0.5242], ["O", "4a", 0, 0.1527, 0.9833], ["O", "4a", 0, 0.2873, 0.6632], ["O", "4a", 0, 0.2968, 0.2116], ["O", "4a", 0, 0.3906, 0.7828], ["O", "4a", 0, 0.403, 0.2788], ["O", "4a", 0, 0.4941, 0.7899]], "relaxed_in": "r²SCAN", "starting_structure": "a guess, made by putting other elements into another crystal's structure, and relaxing or resizing it with learned potentials"}, "values": {"host_band_gap_eV": 4.26, "stable_charges": [1, 0], "transition_levels": [{"charges": "+1/0", "above_valence_band_eV": 3.44, "below_conduction_band_eV": 0.82}]}, "ground_state": {"method": "r²SCAN", "program": "our DFT code", "energy_above_hull_meV_per_atom": 10, "magnetic_order": "none"}, "notes_on_the_results": {"notes": ["Charges from +1 to −1 were calculated, in a supercell of 88 atoms whose images lie 10.0 Å apart. There, at one mean-value k-point, away from Γ, VASP relaxed twelve defect structures with PBEsol, and then, with r²SCAN, the best at each charge that the defect held. A relaxation stops, often at its first step in the second functional, once it is predicted to gain under 4 meV more in the first or 8 meV in the second, and that gain is counted. One that runs out of steps may have up to 50 meV left. The size correction (after Kumagai and Oba) uses a static permittivity of 25 to 195 by axis. Of three sites it is on the one that is lowest at a charge of +1, by 0.12 and 0.15 eV in PBEsol. Its other charges were started only there, and on another site its levels may differ. Of the seven sites that O has, only three were calculated.", "VASP then ran HSE06 on four of the defect's structures and on the perfect cell, with the atoms held. Those are the states that were stable in r²SCAN or might become so, and the hybrid hasn't tested any other charge. The valence-band top is the perfect cell's highest level, moved by r²SCAN's step from its k-point to the true top, and the gap of 4.3 eV is HSE06's by our DFT code.", "A carrier is widely spread in the hybrid. In so small a cell its exchange with itself and the size correction then make its level too deep, so that isn't settled.", "A charge of −1 isn't counted, since its last carriers are probably the band's own, which only so small a cell holds near the defect.", "As the Fermi level rises through the gap, the defect's charge seems to go from +1 to 0, then −1. (+1/0) lies 3.44 eV above the valence-band top and 0.82 eV below the conduction-band bottom. (0/−1) isn't settled, and came out 3.94 eV above the valence-band top and 0.32 eV below the conduction-band bottom.", "Counting from the valence-band top, the study from r²SCAN's energies, in the same gap, has (+1/0) at 3.45 eV.", "At a charge of +1, it has 1 Nb at 2.05 Å and 2 Ba at 2.61 Å, where O had 1 Nb at 1.80 Å and 2 Ba at 2.64 Å. At a charge of 0, with one unpaired electron and 60% of the atoms' spin on one Nb, it has 1 Nb at 2.10 Å and 2 Ba at 2.61 Å, where O had 1 Nb at 1.80 Å and 2 Ba at 2.64 Å. At a charge of −1, it has 1 Nb at 2.13 Å and 3 Ba at 2.60 to 3.04 Å, where O had 1 Nb at 1.80 Å and 3 Ba at 2.64 to 2.93 Å.", "At a charge of 0, HSE06 leaves a force of 1.1 eV/Å, net of any in the perfect cell, on an atom, so that state might gain up to some tenths of an eV by relaxing. At a charge of −1 a carrier has a wide orbital, which in so small a cell gains up to 0.10 eV too much by exchange with itself, so it may be bound that much less.", "At a charge of −1 the extra electrons spread widely from each of the search's usual starting structures that settled in PBEsol, whose conduction band lies too low. A DX centre isn't ruled out."], "on_the_method": {"known_error": "Twenty donors' levels were 0.13 eV from measured ones on average, but the eight deeper than 0.1 eV were 0.3 off and the worst 1.2."}}, "run_times": {"this_property": ["Our DFT code, r²SCAN single point (22 atoms, 40 k-points): 19 s on 4 vCPUs (AMD EPYC).", "Our DFT code, HSE06 single point (22 atoms, 36 k-points): 82 s on 16 vCPUs (AMD EPYC).", "Our DFT code, r²SCAN single point with band energies (22 atoms, 100 k-points, bands at 4 k-points): 35 s on 4 vCPUs (AMD EPYC).", "Our DFT code, r²SCAN DFPT Γ-point phonons, permittivity and Born charges with their ground state (22 atoms, 40 k-points, further k-points of its own for the field's response): 1.8 min on 16 vCPUs (AMD EPYC).", "Our DFT code, r²SCAN DFPT Γ-point phonons with their ground state (22 atoms, 120 k-points): 3.3 min on 16 vCPUs (AMD EPYC).", "pydefect, finite-size charge corrections, 16 runs: 3 to 6 s each on 4 vCPUs, summing to 57 s.", "Its runs, timed or not, include those on the perfect crystal, and the semilocal search for the defect's structures."]}}